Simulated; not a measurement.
{"formula": "Al2S3", "space_group": "I4_1/amd", "property": "band gap under pressure", "method": {"name": "r²SCAN, from cells of slightly less and more volume with the shape and atoms relaxed, at 0 K", "program": "dft", "known_error": "In our tests of r²SCAN on nine mostly stiff crystals without moments, the gap's dE/d ln V was on average 1.0 eV from the measured one and its dE/dP 7 meV per GPa, though a soft crystal's error per GPa can be many times that."}, "notes": ["The remaining notes are on the crystal's structure and ground state.", "The gap in r²SCAN is typically 20 to 30% too narrow, by our tests."], "caution": "Some of these results are doubtful; see the notes after them.", "values": {"gap_slope_with_pressure_meV_per_GPa": -3.8, "gap_slope_with_log_volume_eV": 0.3, "least_direct_gap_slope_with_log_volume_eV": null, "hydrostatic_bulk_modulus_GPa": 78.5}, "structure": {"origin_choice": 2, "cell": {"a": 7.05, "c": 29.953}, "sites": [["Al", "8c", 0, 0, 0], ["Al", "8e", 0, 0.25, 0.2047], ["Al", "16h", 0, 0.0206, 0.6683], ["S", "16h", 0, 0.0073, 0.7496], ["S", "16h", 0, 0.013, 0.078], ["S", "16h", 0, 0.0192, 0.4131]], "relaxed_in": "r²SCAN", "starting_structure": "a calculated one from the Materials Project"}, "ground_state": {"method": "r²SCAN", "program": "dft", "energy_above_hull_meV_per_atom": 0, "band_gap_eV": 2.07, "magnetic_order": "none"}, "notes_on_the_results": {"notes": ["With 2% less and more volume (steps of 0.02 in ln V), and the shape and atoms relaxed, the pressure changes by +1.63 and −1.51 GPa, which is a bulk modulus of 78.5 GPa. Each 1% of volume changes a by 0.34% and c by 0.33%.", "The r²SCAN gap changes by −7 meV when squeezed and by +5 meV when stretched, so dE/d ln V is 0.30 eV and dE/dP is −3.8 meV per GPa.", "The least direct gap is given no slope, since the cell folds the bands of a smaller one.", "A slope of under 1 eV in the volume is within the method's error, so even its sign is unsure."]}, "run_times": {"this_property": ["r²SCAN relaxation in a fixed cell, 5 runs (40 atoms, 64 k-points): from 17 s (1 step) to 78 s (5 steps) on 16 vCPUs (Intel Xeon), summing to 4.0 min.", "r²SCAN single point with band energies, 3 runs (40 atoms, 25 k-points, bands at 26 k-points): 11 to 41 s each on 16 vCPUs (Intel Xeon), summing to 64 s.", "Together these used 81 vCPU-minutes."]}}